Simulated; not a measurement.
{"formula": "CrSb2", "space_group": "Pnnm", "property": "relaxed structure and ground state", "method": {"name": "optB86b-vdW", "program": "VASP 6.6.1", "in_general": "The crystal is relaxed with density functional theory in VASP, a plane-wave PAW code, using optB86b-vdW, a nonlocal van der Waals functional, with spin. DFT starts from a learned potential's guess (PET-MAD or PET-OMat) where that lies near the starting structure, and from the starting structure too where the guess goes far. A few collinear magnetic orders are tried wherever a moment survives, and the relaxation keeps the starting symmetry unless such an order lowers it. All this is at 0 K, for perfectly ordered crystals, without zero-point energy, spin–orbit coupling or a Hubbard U. VASP gives the energies, forces and stresses, and our own optimiser moves the atoms and the cell, with the stress corrected for the finite cutoff.", "caveats": ["This functional's exchange is a GGA's, which makes a magnetic insulator's gap far too narrow, or closes it. In our test rev-vdW-DF2 gave NiCl₂ 1.0 eV, where HSE06 gave 4.2."]}, "notes": ["This functional's exchange is a GGA's, which makes a magnetic insulator's gap far too narrow, or closes it. In our test rev-vdW-DF2 gave NiCl₂ 1.0 eV, where HSE06 gave 4.2."], "structure": {"cell": {"a": 6.006, "b": 6.863, "c": 3.291}, "sites": [["Cr", "2a", 0, 0, 0], ["Sb", "4g", 0.1823, 0.3623, 0]], "relaxed_in": "optB86b-vdW", "starting_structure": "a measured one from the Crystallography Open Database", "before_relaxation": {"space_group": "Pnnm", "cell": {"a": 6.027, "b": 6.874, "c": 3.272}, "sites": [["Cr", "2a", 0, 0, 0], ["Sb", "4g", 0.1764, 0.3638, 0]]}}, "values": {"volume_Å3_per_atom": 22.61, "density_g_per_cm3": 7.23, "formation_energy_eV_per_atom": 0.062, "band_gap_eV": 0.0, "magnetic_order": "antiferromagnetic", "net_spin_moment_μB_per_formula_unit": 0.0, "largest_atomic_spin_moment_μB": 2.57}, "measured": ["Measured at an unlisted temperature: a = 6.027 Å, b = 6.874 Å and c = 3.272 Å (Acta Chemica Scandinavica A 33, 469, 1979; COD 9012573). The relaxed volume is 0.1% larger. In the measured cell, the relaxed fractional coordinates put every atom within 0.04 Å of its measured place."], "notes_on_the_results": {"notes": ["Relaxed CrSb₂: space group Pnnm, 6 atoms in the primitive cell, 22.61 Å³ per atom, 7.23 g/cm³", "Neighbours: Cr has 6 Sb (4 at 2.69 and 2 at 2.72 Å) and 2 Cr at 3.29 Å. Sb has 3 Cr (2 at 2.69 and 1 at 2.72 Å) and 1 Sb at 2.89 Å.", "Formation energy: 0.062 eV per atom, from antiferromagnetic bcc Cr (space group Im-3m) and rhombohedral Sb (space group R-3m).", "Magnetism: antiferromagnetic, with no net moment. Spins are opposed in all of the Cr–Cr pairs at 3.29 Å. The spins form alternating (011) layers, 3.0 Å apart. The moments within atomic spheres, whose radii are about 0.4 of each atom's shortest bond and so grow with it, are Cr ±2.57, Sb ±0.04 μB.", "This is the lowest state found from 19 collinear starts. On one structure close to the final one, rougher runs with fewer k-points give the states these energies in meV per Cr, by the share of Cr–Cr pairs that are opposed: this order (all at 3.29 Å, half at 4.85 Å, none at 6.01 Å and all at 6.85 Å), −184; all at 3.29 Å, half at 4.85 Å, none at 6.01 Å and 2/3 at 6.85 Å, −183; all at 3.29 Å, half at 4.85 Å, all at 6.01 Å and none at 6.85 Å, −178; half at 3.29 Å, 3/4 at 4.85 Å, half at 6.01 Å and 1/3 at 6.85 Å, −81; parallel, 0. With each relaxed and with the full k-points, this state lies 162 meV per Cr below parallel spins. The list leaves out further states, from +21 up.", "This order strains the crystal by up to 0.5% and shifts atoms by up to 0.01 Å, which is averaged out in the structure above.", "Band gap (optB86b-vdW): none, or under 0.05 eV, as the valence and conduction bands touch or nearly do. They are at most 0.03 eV apart, and the search goes no further. The density of states at the Fermi level, averaged over about 0.1 eV, is 0.08 per eV per atom."]}, "run_times": {"this_calculation": ["VASP, optB86b-vdW single point, 28 runs: from 61 s (6 atoms, 168 k-points, spin-polarised, light settings) to 7.8 min (12 atoms, 96 k-points, spin-polarised, light settings) on 16 vCPUs, summing to 96 min.", "VASP, optB86b-vdW single point, 5 runs (24 atoms, spin-polarised): from 12 min (48 k-points, light settings) to 23 min (48 k-points) on 32 vCPUs, summing to 81 min.", "The learned potential PET-OMat, finite-difference Hessian to precondition DFT's relaxation, 3 runs: from 8 s (6 atoms) to 10 s (24 atoms) on 4 vCPUs (Intel Xeon), summing to 27 s.", "VASP, optB86b-vdW relaxation, 2 runs (spin-polarised): 4.7 min (6 atoms, 144 k-points, 4 steps) and 25 min (12 atoms, 96 k-points, 5 steps) on 16 vCPUs (Intel Xeon).", "VASP, optB86b-vdW relaxation (24 atoms, 24 k-points, spin-polarised, 5 steps): 32 min on 32 vCPUs (AMD EPYC).", "VASP, optB86b-vdW single point with band energies (12 atoms, 96 k-points, bands at 258 k-points, spin-polarised): 51 min on 16 vCPUs (Intel Xeon).", "Together these used 107 vCPU-hours."]}}